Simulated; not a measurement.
{"formula": "C26H22Ag2F14O4S2", "space_group": "P-1", "property": "electric field gradients and quadrupole couplings", "method": {"name": "r²SCAN+rVV10", "program": "dft", "known_error": "In our tests on 74 crystals, 83 quadrupole couplings of various elements lay typically 10% from the measured ones, and within 25% four times in five, though small ones can be far off."}, "notes": ["The gradients are for atoms at rest. Vzz is the tensor's principal value of largest size. A coupling is the size of eQVzz/h, for the isotope's tabulated quadrupole moment Q (Stone, IAEA, INDC(NDS)-0833, 2021). A site's number counts its element's sites in the structure's order.", "Our tests had no ²H. Where water or a CH₃, NH₃ or NH₄ group turns, a measured coupling is an average, and can be far smaller.", "The remaining notes are on the crystal's structure and ground state.", "r²SCAN+rVV10 puts Cu's and Ag's filled d levels too high, so such a compound's gap is typically 0.6 to 1.1 eV too narrow, and can close."], "caution": "Some of these results are doubtful; see the notes after them.", "structure": {"cell": {"a": 4.825, "b": 11.876, "c": 13.113, "alpha": 96.92, "beta": 88.45, "gamma": 97.9}, "sites": [["Ag", "2i", 0.254, 0.0495, 0.4478], ["H", "2i", 0.0017, 0.6746, 0.5715], ["H", "2i", 0.0491, 0.314, 0.0795], ["H", "2i", 0.1, 0.2866, 0.2609], ["H", "2i", 0.1542, 0.7324, 0.4616], ["H", "2i", 0.2008, 0.4891, 0.5414], ["H", "2i", 0.3375, 0.7998, 0.0237], ["H", "2i", 0.3057, 0.5305, 0.4205], ["H", "2i", 0.3233, 0.0599, 0.0561], ["H", "2i", 0.3823, 0.2998, 0.4908], ["H", "2i", 0.3688, 0.0328, 0.2382], ["H", "2i", 0.4939, 0.6576, 0.6291], ["C", "2i", 0.0728, 0.7619, 0.7832], ["C", "2i", 0.1009, 0.747, 0.8857], ["C", "2i", 0.1298, 0.153, 0.6732], ["C", "2i", 0.2235, 0.2266, 0.7759], ["C", "2i", 0.1916, 0.7201, 0.5411], ["C", "2i", 0.3172, 0.8113, 0.9438], ["C", "2i", 0.266, 0.8406, 0.7387], ["C", "2i", 0.3648, 0.3485, 0.7605], ["C", "2i", 0.3888, 0.4363, 0.8585], ["C", "2i", 0.375, 0.5324, 0.4997], ["C", "2i", 0.4395, 0.6562, 0.5482], ["C", "2i", 0.5067, 0.8904, 0.8992], ["C", "2i", 0.4827, 0.9055, 0.7965], ["O", "2i", 0.1098, 0.9009, 0.327], ["O", "2i", 0.3137, 0.1561, 0.6043], ["S", "2i", 0.2372, 0.8643, 0.608], ["F", "2i", 0.005, 0.2373, 0.8415], ["F", "2i", 0.1398, 0.4628, 0.8911], ["F", "2i", 0.2127, 0.391, 0.6921], ["F", "2i", 0.4081, 0.173, 0.8218], ["F", "2i", 0.3745, 0.6552, 0.2774], ["F", "2i", 0.5094, 0.3943, 0.9336], ["F", "2i", 0.5482, 0.5322, 0.8371]], "relaxed_in": "r²SCAN+rVV10", "starting_structure": "a measured one from the Crystallography Open Database"}, "values": {"sites": {"Ag": {"Vzz_1e21_V_per_m2": 10.3, "asymmetry": 0.95}, "H1": {"Vzz_1e21_V_per_m2": 2.78, "asymmetry": 0.03, "isotope": "2H", "quadrupole_coupling_size_MHz": 0.192, "highest_NQR_line_MHz": 0.146}, "H2": {"Vzz_1e21_V_per_m2": 2.89, "asymmetry": 0.06, "isotope": "2H", "quadrupole_coupling_size_MHz": 0.2, "highest_NQR_line_MHz": 0.153}, "H3": {"Vzz_1e21_V_per_m2": 2.91, "asymmetry": 0.07, "isotope": "2H", "quadrupole_coupling_size_MHz": 0.201, "highest_NQR_line_MHz": 0.155}, "H4": {"Vzz_1e21_V_per_m2": 2.7, "asymmetry": 0.05, "isotope": "2H", "quadrupole_coupling_size_MHz": 0.187, "highest_NQR_line_MHz": 0.142}, "H5": {"Vzz_1e21_V_per_m2": 2.75, "asymmetry": 0.03, "isotope": "2H", "quadrupole_coupling_size_MHz": 0.19, "highest_NQR_line_MHz": 0.144}, "H6": {"Vzz_1e21_V_per_m2": 2.9, "asymmetry": 0.06, "isotope": "2H", "quadrupole_coupling_size_MHz": 0.2, "highest_NQR_line_MHz": 0.153}, "H7": {"Vzz_1e21_V_per_m2": 2.7, "asymmetry": 0.03, "isotope": "2H", "quadrupole_coupling_size_MHz": 0.187, "highest_NQR_line_MHz": 0.141}, "H8": {"Vzz_1e21_V_per_m2": 2.88, "asymmetry": 0.06, "isotope": "2H", "quadrupole_coupling_size_MHz": 0.199, "highest_NQR_line_MHz": 0.152}, "H9": {"Vzz_1e21_V_per_m2": 2.71, "asymmetry": 0.03, "isotope": "2H", "quadrupole_coupling_size_MHz": 0.187, "highest_NQR_line_MHz": 0.142}, "H10": {"Vzz_1e21_V_per_m2": 2.75, "asymmetry": 0.08, "isotope": "2H", "quadrupole_coupling_size_MHz": 0.19, "highest_NQR_line_MHz": 0.146}, "H11": {"Vzz_1e21_V_per_m2": 2.7, "asymmetry": 0.03, "isotope": "2H", "quadrupole_coupling_size_MHz": 0.187, "highest_NQR_line_MHz": 0.141}, "C1": {"Vzz_1e21_V_per_m2": 2.49, "asymmetry": 0.23}, "C2": {"Vzz_1e21_V_per_m2": 3.05, "asymmetry": 0.13}, "C3": {"Vzz_1e21_V_per_m2": 3.05, "asymmetry": 0.07}, "C4": {"Vzz_1e21_V_per_m2": -4.39, "asymmetry": 0.78}, "C5": {"Vzz_1e21_V_per_m2": 2.98, "asymmetry": 0.09}, "C6": {"Vzz_1e21_V_per_m2": 3.21, "asymmetry": 0.02}, "C7": {"Vzz_1e21_V_per_m2": -2.71, "asymmetry": 0.28}, "C8": {"Vzz_1e21_V_per_m2": -4.29, "asymmetry": 0.81}, "C9": {"Vzz_1e21_V_per_m2": -3.61, "asymmetry": 0.02}, "C10": {"Vzz_1e21_V_per_m2": -0.51, "asymmetry": 0.74}, "C11": {"Vzz_1e21_V_per_m2": -0.78, "asymmetry": 0.95}, "C12": {"Vzz_1e21_V_per_m2": 3.11, "asymmetry": 0.11}, "C13": {"Vzz_1e21_V_per_m2": 2.92, "asymmetry": 0.24}, "O1": {"Vzz_1e21_V_per_m2": -11.7, "asymmetry": 0.57, "Vzz_axis": "at 82° to its shortest bond (to C)", "isotope": "17O", "quadrupole_coupling_size_MHz": 7.26, "highest_NQR_line_MHz": 2.06}, "O2": {"Vzz_1e21_V_per_m2": -11.3, "asymmetry": 0.68, "Vzz_axis": "at 83° to its shortest bond (to C)", "isotope": "17O", "quadrupole_coupling_size_MHz": 7.0, "highest_NQR_line_MHz": 1.95}, "S": {"Vzz_1e21_V_per_m2": -19.6, "asymmetry": 0.73, "isotope": "33S", "quadrupole_coupling_size_MHz": 32.9, "highest_NQR_line_MHz": 17.9}, "F1": {"Vzz_1e21_V_per_m2": 27.9, "asymmetry": 0.1}, "F2": {"Vzz_1e21_V_per_m2": 27.9, "asymmetry": 0.03}, "F3": {"Vzz_1e21_V_per_m2": 28.1, "asymmetry": 0.07}, "F4": {"Vzz_1e21_V_per_m2": 28.6, "asymmetry": 0.05}, "F5": {"Vzz_1e21_V_per_m2": 28.7, "asymmetry": 0.11}, "F6": {"Vzz_1e21_V_per_m2": 27.5, "asymmetry": 0.02}, "F7": {"Vzz_1e21_V_per_m2": 27.6, "asymmetry": 0.03}}}, "ground_state": {"method": "r²SCAN+rVV10", "program": "dft", "energy_above_hull_meV_per_atom": 276, "magnetic_order": "none"}, "notes_on_the_results": {"notes": ["By Löwdin's projections, O1's p orbital along the axis of Vzz holds 1.80 electrons, and the two across it 1.51 each on average; O2's p orbital along the axis of Vzz holds 1.80 electrons, and the two across it 1.52 each on average. These counts move charge from anions to cations, so they compare only between sites with like neighbours, and to about 0.03 electron. In our tests such counts followed large changes of a gradient, but not always those of about 10%.", "Where the asymmetry is near 1, Vzz's sign and axis say little.", "The remaining notes are on the crystal's structure and ground state.", "Its volume ends 6% smaller than in the measured structure from which it began. The calculation leaves out thermal and zero-point expansion."]}, "run_times": {"this_property": ["r²SCAN+rVV10 single point with electric field gradients (70 atoms, 64 k-points): 38 s on 16 vCPUs (AMD EPYC).", "r²SCAN+rVV10 single point (70 atoms, 64 k-points): 90 s on 16 vCPUs (Intel Xeon).", "Together these used 34 vCPU-minutes."]}}